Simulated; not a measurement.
{"formula": "Pt4Cu3Ga", "space_group": "P4/mmm", "property": "orbital make-up of the electronic states", "method": {"name": "r²SCAN, with Löwdin's projections of the states", "program": "our DFT code", "known_error": "In our tests on 61 crystals, our DFT code and VASP agreed within 0.05 eV on a centre and 1 point on a share nine times in ten, but another choice of orbitals often changes a share by 10 to 60% of itself, and typically moves a centre by 0.1 eV, or by 0.3 for an early metal's d and 0.7 for a metal's p."}, "notes": ["Our DFT code projects the states on free atoms' orbitals, made orthogonal by Löwdin's method, and our own script averages over energy, so counts and shares are approximate.", "A shell's centre is the mean energy of the middle 80% of its filled states, over all its element's atoms, and its marks are the means around their 10% and 90% points. Its count includes its share of the bonds, so a formally empty shell has one too.", "Energies are from the Fermi level, and states are counted down to −12 eV, or −17 for Ga 4s and Ga 4p. A shell may have gaps between its marks, so its centre is a mean and needn't be a level. Weight in a distant band can pull a mark far out, and the centre too.", "Densities of states are of both spins, and are converged to about 5%, except beside narrow peaks and in dips. Those at the Fermi level are averaged over about 0.1 eV, so beside a steep edge they take in its tail.", "The rest of the states lies in shells that aren't named, such as most elements' outer s, or in no orbital, as between the atoms. Most metals' empty p shells aren't projected on, so their neighbours' counts and shares take in part of that weight.", "These states are calculated without spin–orbit coupling, which would split Pt 5d."], "caution": "The crystal's structure or ground state is in some doubt; see the notes after the results.", "values": {"filled_shells": {"Pt 5d": {"electrons_per_atom": 9.1, "centre_eV": -3.38, "lower_mark_eV": -5.7, "upper_mark_eV": -1.0}, "Cu 3d": {"electrons_per_atom": 9.7, "centre_eV": -2.43, "lower_mark_eV": -4.5, "upper_mark_eV": -1.1}, "Ga 4s": {"electrons_per_atom": 1.2, "centre_eV": -7.84, "lower_mark_eV": -10.0, "upper_mark_eV": -2.2}, "Ga 4p": {"electrons_per_atom": 2.3, "centre_eV": -4.94, "lower_mark_eV": -7.5, "upper_mark_eV": -1.5}}, "states_at_the_fermi_level_per_eV_per_atom": 0.18, "mean_states_per_eV_per_atom_in_ranges_from_the_fermi_level": {"−1.5 to 0 eV": 1.07, "−0.3 to 0 eV": 0.21, "0 to 0.3 eV": 0.19, "0 to 1.5 eV": 0.31}, "shares_at_the_fermi_level_percent": {"Pt 5d": 37, "Cu 3d": 27, "Ga 4p": 11, "Ga 4s": 2, "the rest": 23}, "states_at_the_fermi_level_per_eV_per_atom_of_its_element": {"Pt 5d": 0.13, "Cu 3d": 0.13, "Ga 4s": 0.032, "Ga 4p": 0.16}}, "structure": {"cell": {"a": 4.259, "c": 5.999}, "sites": [["Pt", "4i", 0, 0.5, 0.2507], ["Cu", "1a", 0, 0, 0], ["Cu", "1b", 0, 0, 0.5], ["Cu", "1c", 0.5, 0.5, 0], ["Ga", "1d", 0.5, 0.5, 0.5]], "relaxed_in": "r²SCAN", "starting_structure": "a calculated one from the Alexandria database"}, "ground_state": {"method": "r²SCAN", "program": "our DFT code", "energy_above_hull_meV_per_atom": 13, "magnetic_order": "none"}, "notes_on_the_results": {"notes": ["Within 1.5 eV of the Fermi level the density of states, per eV and atom and averaged over about 0.1 eV, is highest (2.05) at the lower end of that range. Within 1.5 eV of the Fermi level it is lowest (0.18) at the Fermi level.", "The remaining notes are on the crystal's structure and ground state.", "Another structure of this formula, one built by analogy with a form of Pt₄Cu₃Al, in space group I4/mmm, lies 13 meV per atom below the crystal."]}, "run_times": {"this_property": ["Our DFT code, r²SCAN single point with density of states (8 atoms, 384 k-points, 2,816-point k-mesh for the density of states): 13 s on 16 vCPUs (AMD EPYC)."]}}